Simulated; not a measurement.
{"material": "amorphous SiO₂/largely crystalline HfO₂ with an oxide layer of 75% Mo and 25% Ba", "family": "dipole layers between amorphous silica and largely crystalline hafnia", "design": {"dopant": "Mo", "codopant": "Ba", "share": 25}, "added_cations_1e14_per_cm2": {"Ba": 1.81, "Mo": 5.44}, "method": "Learned potentials made this structure. NEP89 quenched the two films, and PET-MAD relaxed them, and then, with every mass set to 25 u, melted the middle of the stack at 5000 K, held it at 3200 K for 4.5 ps, cooled it to 1400 K in 9 ps and then to 100 K, and relaxed it. r²SCAN at 500 eV (PAW, Γ point, dipole correction) then relaxed it for up to 12 steps, towards 0.12 eV/Å. Atoms tagged 0 stayed where the potentials put them, and those tagged 2 moved as one body. The undoped stacks' and crystalline oxides' values were calculated beforehand in the DFT code, with the same PAW files. A threshold shift is the vacuum step of a blank, which is the same stack with a layer of HfO₂, less this stack's.", "check_against_measurements": "This method missed its check: for six elements, differences between mean shifts were 0.32 V off, where 0.25 was allowed and predicting no change gives 0.44. That supports a large change's direction, and not its size. The other quantities are unchecked. No measured shift was compared for Ba. No measured shift was compared for Mo.", "limits": "There is no silicon channel, gate metal or fixed charge, and the layer was put at the interface by hand. The potentials have no explicit long-range electrostatics. PET-MAD's energies favour large dipoles more than r²SCAN's do, so it probably exaggerates differences between layers. The slab's free faces can set its gap. The melt's height is fixed by an assumed volume for each oxide, which the added thickness mostly repeats.", "note": "This is one small glass. Its step scatters from glass to glass by 0.6 to 1.2 V, depending on the layer, so only the mean of many is a prediction. A state's shares are as the DFT code divides it among the atoms, and another division would give other shares.", "zero_of_the_shifts": "The blank only adds HfO₂ to HfO₂, which should shift nothing, yet its vacuum step lies 0.26 ± 0.05 V from that of the stack with no layer, for an unknown cause. So the zero of these shifts is unsure by about that much, and those from the blank were mostly more negative than the measured ones.", "threshold_shift_of_all_cells_V": {"mean": -0.727, "standard_error": 0.089, "cells": 125, "mean_from_the_stack_with_no_layer": -0.458}, "r2SCAN": {"vacuum_step_hafnia_less_silica_eV": -1.978, "slab_gap_eV": 2.026, "highest_filled_state_shares": {"Si": 0.03, "O": 0.95, "Hf": 0.0, "Mo": 0.0, "Ba": 0.01}, "lowest_empty_state_shares": {"Si": 0.01, "O": 0.38, "Hf": 0.03, "Mo": 0.59, "Ba": 0.0}, "threshold_shift_V": 0.378, "largest_force_left_eV_per_angstrom": 0.406, "dopants": {"Ba": {"effective_coordination_number": 3.84, "oxygen_bond_angstrom": 2.633, "share_of_its_oxygens_on_Si": 0.25, "share_of_its_oxygens_on_Hf": 0.25}, "Mo": {"effective_coordination_number": 4.19, "oxygen_bond_angstrom": 1.806, "share_of_its_oxygens_on_Si": 0.08, "share_of_its_oxygens_on_Hf": 0.69}}, "Si_O_Si_bridges": 46, "oxygens_on_one_Si": 4, "O_O_bonds": 0}, "structure_from_the_learned_potentials": {"cell_angstrom": [10.5, 10.5, 31.0], "elements": "Si Si Si Si O Si O O O O O O O O Si O Si O O O O Si Si O Si O Si Si O Si O Si O O Si O O Si Si O Si O O O Si O Si O O O O O O O O Si O O O Si O O O O O O Si O O O Si O O O O Hf Hf Hf O O Hf O Hf O Hf O O Hf O O Hf Hf O O Hf Hf O O Hf Hf O O O O Hf O O Hf O Hf O O Hf O O O O O O O Hf O O O O Hf Hf O O O O O Hf Hf O O O O O O O O Hf Hf O O Mo Mo Mo Mo O O O Mo O O O Mo O O O O O Ba O Ba O O O O O O", "tags": "1011010101001010100110011001000000101001000111001101111100101101010111101222222221111221111221211111112211122121212122121112112122111222121222221111111111111111111111111111", "positions_angstrom": [[5.139, 10.224, 12.158], [0.029, 0.477, 6.468], [3.977, 2.412, 12.086], [1.875, 2.379, 10.099], [0.359, 4.674, 5.828], [9.312, 2.601, 11.121], [9.82, 3.483, 7.85], [8.814, 1.342, 11.947], [0.684, 6.24, 8.038], [6.682, 10.354, 11.761], [0.181, 1.954, 5.816], [3.672, 9.9, 8.12], [10.437, 7.528, 10.175], [10.15, 7.222, 5.839], [4.278, 3.956, 9.72], [7.643, 7.976, 5.917], [10.316, 6.148, 9.373], [6.54, 6.491, 7.715], [8.519, 3.264, 5.548], [4.293, 9.992, 10.772], [1.46, 8.341, 12.136], [5.299, 6.483, 8.727], [2.772, 0.63, 7.518], [2.646, 3.841, 9.924], [8.288, 10.294, 11.629], [7.267, 3.893, 7.77], [9.726, 9.904, 8.988], [2.421, 4.498, 13.601], [4.418, 3.445, 8.219], [9.18, 8.419, 6.344], [9.658, 9.838, 5.668], [4.358, 3.107, 6.649], [4.987, 6.878, 5.637], [2.139, 1.494, 8.746], [0.04, 4.865, 12.0], [1.559, 10.446, 6.676], [9.369, 9.333, 20.728], [0.732, 6.16, 6.408], [6.57, 6.749, 6.127], [5.166, 7.983, 9.343], [3.713, 6.039, 6.299], [9.44, 8.628, 7.963], [3.912, 6.239, 7.903], [2.396, 6.142, 13.506], [3.947, 9.049, 9.504], [1.977, 4.0, 15.095], [8.556, 4.02, 8.725], [9.779, 0.637, 7.912], [4.706, 1.184, 12.804], [10.38, 6.286, 12.756], [2.232, 6.563, 5.906], [0.29, 2.405, 10.454], [5.162, 5.335, 9.872], [8.999, 9.362, 12.673], [8.291, 3.031, 9.949], [1.174, 8.511, 10.541], [7.074, 5.351, 5.477], [8.817, 5.601, 9.048], [9.24, 3.916, 12.122], [9.993, 3.36, 6.239], [0.403, 5.098, 10.452], [4.9, 3.004, 10.881], [3.708, 4.437, 5.951], [0.608, 9.885, 9.879], [3.584, 1.677, 6.56], [1.228, 3.994, 12.647], [7.146, 3.866, 6.145], [0.721, 7.922, 14.638], [2.587, 8.208, 9.826], [8.52, 10.05, 10.024], [1.14, 7.211, 13.241], [5.812, 2.971, 5.915], [0.608, 5.245, 21.943], [0.763, 6.651, 25.47], [7.766, 6.65, 25.463], [4.266, 0.032, 23.993], [6.015, 2.696, 25.093], [7.766, 0.034, 23.994], [6.015, 4.167, 23.7], [9.518, 6.695, 23.508], [9.515, 2.696, 25.1], [7.75, 0.911, 18.341], [3.92, 7.631, 18.439], [7.094, 0.279, 20.947], [1.165, 4.03, 19.188], [6.017, 6.694, 23.508], [9.516, 4.167, 23.709], [5.43, 9.056, 15.247], [10.011, 2.292, 15.717], [7.988, 5.608, 21.862], [6.051, 6.189, 21.326], [7.766, 5.281, 23.99], [7.762, 3.844, 25.52], [1.186, 2.874, 20.939], [0.766, 5.283, 23.996], [6.07, 2.178, 21.455], [4.367, 0.068, 21.805], [9.316, 6.79, 19.597], [2.702, 1.636, 21.399], [1.141, 9.401, 20.357], [1.25, 2.262, 17.865], [7.95, 8.855, 18.341], [2.512, 1.447, 23.511], [2.514, 9.42, 23.709], [9.66, 3.542, 21.509], [9.78, 4.203, 19.733], [0.647, 7.82, 21.538], [0.764, 0.034, 23.996], [6.017, 1.444, 23.51], [5.641, 9.391, 20.752], [2.512, 6.698, 23.512], [1.107, 10.383, 16.351], [4.266, 5.282, 23.992], [7.765, 3.031, 21.857], [4.267, 6.648, 25.466], [4.161, 5.749, 21.885], [9.514, 9.418, 23.704], [4.266, 3.841, 25.519], [2.07, 5.744, 19.545], [6.016, 9.416, 23.704], [5.716, 0.923, 17.805], [5.313, 7.413, 19.932], [5.118, 9.813, 18.895], [0.765, 1.401, 25.471], [7.153, 8.04, 21.465], [9.113, 7.376, 21.536], [2.515, 2.696, 25.096], [7.119, 8.187, 14.936], [7.764, 9.092, 25.521], [0.762, 9.094, 25.521], [1.173, 0.14, 21.852], [4.218, 2.8, 21.835], [2.248, 6.505, 21.363], [2.514, 7.946, 25.097], [4.266, 9.091, 25.52], [0.766, 3.844, 25.523], [3.119, 8.993, 15.344], [7.766, 1.401, 25.47], [3.613, 0.944, 17.156], [4.265, 1.399, 25.465], [2.516, 4.168, 23.707], [9.515, 1.447, 23.514], [6.016, 7.944, 25.093], [9.514, 7.945, 25.094], [0.326, 4.65, 17.361], [3.27, 3.339, 19.152], [1.992, 0.663, 17.755], [0.224, 3.857, 15.782], [8.856, 0.264, 19.618], [8.866, 7.416, 17.976], [2.874, 8.228, 20.4], [9.658, 4.868, 14.887], [5.99, 4.479, 20.135], [4.896, 3.918, 18.738], [2.608, 1.81, 11.442], [4.506, 5.548, 18.166], [10.286, 7.988, 17.045], [1.752, 8.375, 16.198], [5.518, 2.022, 19.532], [2.416, 0.533, 19.616], [6.166, 0.219, 15.982], [4.905, 9.128, 13.292], [10.481, 10.393, 18.792], [7.304, 5.863, 14.62], [7.923, 6.239, 17.111], [9.004, 10.058, 15.03], [4.958, 7.97, 16.855], [9.392, 1.639, 20.484], [2.278, 9.05, 18.029], [3.747, 3.687, 13.139], [2.416, 6.91, 16.853], [5.538, 3.069, 17.284]]}, "structure_after_r2SCAN": {"cell_angstrom": [10.5, 10.5, 31.0], "elements": "Si Si Si Si O Si O O O O O O O O Si O Si O O O O Si Si O Si O Si Si O Si O Si O O Si O O Si Si O Si O O O Si O Si O O O O O O O O Si O O O Si O O O O O O Si O O O Si O O O O Hf Hf Hf O O Hf O Hf O Hf O O Hf O O Hf Hf O O Hf Hf O O Hf Hf O O O O Hf O O Hf O Hf O O Hf O O O O O O O Hf O O O O Hf Hf O O O O O Hf Hf O O O O O O O O Hf Hf O O Mo Mo Mo Mo O O O Mo O O O Mo O O O O O Ba O Ba O O O O O O", "tags": "1011010101001010100110011001000000101001000111001101111100101101010111101222222221111221111221211111112211122121212122121112112122111222121222221111111111111111111111111111", "positions_angstrom": [[5.198, 10.142, 12.216], [0.029, 0.477, 6.468], [4.063, 2.333, 12.022], [1.906, 2.357, 10.112], [0.359, 4.674, 5.828], [9.344, 2.581, 11.134], [9.82, 3.483, 7.85], [8.811, 1.324, 11.934], [0.684, 6.24, 8.038], [6.719, 10.275, 11.755], [0.181, 1.954, 5.816], [3.672, 9.9, 8.12], [10.454, 7.5, 10.19], [10.15, 7.222, 5.839], [4.31, 3.937, 9.72], [7.643, 7.976, 5.917], [10.321, 6.128, 9.377], [6.54, 6.491, 7.715], [8.519, 3.264, 5.548], [4.302, 9.888, 10.852], [1.513, 8.326, 12.115], [5.299, 6.483, 8.727], [2.772, 0.63, 7.518], [2.684, 3.823, 9.972], [8.318, 10.273, 11.634], [7.267, 3.893, 7.77], [9.726, 9.904, 8.988], [2.565, 4.479, 13.492], [4.418, 3.445, 8.219], [9.18, 8.419, 6.344], [9.658, 9.838, 5.668], [4.358, 3.107, 6.649], [4.987, 6.878, 5.637], [2.139, 1.494, 8.746], [0.104, 4.822, 12.006], [1.559, 10.446, 6.676], [9.859, 8.945, 20.885], [0.732, 6.16, 6.408], [6.57, 6.749, 6.127], [5.173, 7.982, 9.335], [3.713, 6.039, 6.299], [9.44, 8.628, 7.963], [3.912, 6.239, 7.903], [2.577, 6.115, 13.358], [3.953, 9.04, 9.513], [2.222, 4.057, 15.028], [8.556, 4.02, 8.725], [9.779, 0.637, 7.912], [4.779, 1.134, 12.794], [10.509, 6.226, 12.793], [2.232, 6.563, 5.906], [0.326, 2.369, 10.48], [5.167, 5.328, 9.875], [9.07, 9.336, 12.647], [8.327, 3.05, 9.971], [1.187, 8.495, 10.524], [7.074, 5.351, 5.477], [8.817, 5.601, 9.048], [9.325, 3.862, 12.172], [9.993, 3.36, 6.239], [0.405, 5.062, 10.446], [4.967, 2.916, 10.801], [3.708, 4.437, 5.951], [0.61, 9.869, 9.876], [3.584, 1.677, 6.56], [1.316, 3.956, 12.63], [7.146, 3.866, 6.145], [0.934, 7.808, 14.641], [2.587, 8.19, 9.787], [8.53, 10.042, 10.025], [1.286, 7.155, 13.196], [5.812, 2.971, 5.915], [1.123, 4.853, 21.989], [1.255, 6.226, 25.547], [8.259, 6.226, 25.54], [4.758, -0.393, 24.069], [6.507, 2.272, 25.17], [8.258, -0.391, 24.071], [6.508, 3.742, 23.777], [10.01, 6.271, 23.584], [10.007, 2.271, 25.176], [8.241, 0.503, 18.384], [4.054, 7.003, 18.544], [7.593, -0.183, 21.037], [1.646, 3.659, 19.267], [6.509, 6.27, 23.584], [10.008, 3.743, 23.786], [5.622, 8.655, 15.339], [10.514, 2.107, 15.708], [8.517, 5.17, 21.904], [6.522, 5.779, 21.329], [8.258, 4.857, 24.066], [8.254, 3.419, 25.597], [1.645, 2.484, 20.998], [1.258, 4.859, 24.072], [6.498, 1.627, 21.505], [4.906, -0.32, 21.857], [10.041, 6.494, 19.676], [3.131, 1.233, 21.477], [1.556, 8.995, 20.448], [1.694, 1.86, 18.05], [8.314, 8.448, 18.671], [3.004, 1.023, 23.587], [3.007, 8.995, 23.786], [10.027, 3.18, 21.547], [10.25, 3.841, 19.787], [1.152, 7.441, 21.711], [1.256, -0.391, 24.072], [6.51, 1.02, 23.586], [6.091, 8.92, 20.743], [3.004, 6.274, 23.588], [1.456, 10.025, 16.467], [4.758, 4.858, 24.068], [8.134, 2.622, 21.861], [4.759, 6.224, 25.542], [4.654, 5.342, 21.96], [10.007, 8.994, 23.78], [4.758, 3.417, 25.595], [2.645, 5.413, 19.569], [6.508, 8.992, 23.78], [6.206, 0.579, 17.816], [5.651, 6.987, 19.963], [5.707, 9.615, 19.014], [1.257, 0.977, 25.547], [7.628, 7.564, 21.446], [9.629, 6.977, 21.623], [3.008, 2.271, 25.172], [7.132, 7.541, 14.997], [8.256, 8.668, 25.597], [1.254, 8.669, 25.598], [1.641, -0.262, 21.948], [4.691, 2.37, 21.843], [2.726, 6.116, 21.475], [3.006, 7.522, 25.174], [4.758, 8.666, 25.596], [1.258, 3.42, 25.6], [3.38, 8.56, 15.398], [8.258, 0.977, 25.546], [4.026, 0.505, 17.272], [4.757, 0.975, 25.541], [3.008, 3.744, 23.783], [10.007, 1.022, 23.59], [6.508, 7.52, 25.17], [10.007, 7.521, 25.17], [0.811, 4.304, 17.462], [3.776, 2.997, 19.188], [2.392, 0.252, 17.876], [0.533, 3.737, 15.805], [9.266, -0.135, 19.731], [9.241, 7.055, 18.166], [3.31, 7.827, 20.468], [9.76, 4.707, 15.135], [6.488, 4.276, 19.963], [5.391, 3.546, 18.691], [2.673, 1.743, 11.417], [4.916, 5.109, 17.975], [10.434, 7.644, 16.978], [1.981, 8.046, 16.253], [6.082, 1.758, 19.532], [2.861, 0.095, 19.723], [6.606, -0.279, 16.049], [5.063, 9.103, 13.421], [10.892, 9.996, 18.916], [7.138, 5.124, 15.318], [8.186, 5.815, 17.543], [9.17, 9.509, 15.047], [5.072, 7.703, 17.057], [9.806, 1.272, 20.559], [2.509, 8.6, 18.146], [3.866, 3.641, 13.033], [2.563, 6.519, 16.862], [6.04, 2.694, 17.214]]}, "run_times": ["melt and quench of 2 cells with the learned potential PET-MAD, 64 runs (172 atoms): 2,215 to 5,011 s each on 4 vCPUs (AMD EPYC, Intel Xeon).", "r²SCAN relaxation, 128 runs (172 atoms): 112 to 2,247 s each on 16 vCPUs (AMD EPYC, Intel Xeon).", "HSE06 single point, 4 runs (172 atoms): 556 to 752 s each on 16 vCPUs (AMD EPYC, Intel Xeon)."]}